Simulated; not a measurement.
{"formula": "ZnSe", "space_group": "R3m", "property": "lattice thermal conductivity", "of": {"temperature_K": 300}, "method": {"name": "the phonons' Boltzmann equation with three-phonon, four-phonon and isotope scattering, and wave-like tunnelling between branches, on forces from r²SCAN", "program": "The DFT code, phono3py 4.13 and FourPhonon 1.3, with our own scripts for the force constants", "known_error": "In our test of r²SCAN near 300 K on 44 crystals that are bonded in three dimensions, it lay typically 13% above single crystals' measured values and 50% above polycrystals', and one in ten was off by a factor of 2."}, "notes": ["The conductivity is a mean over directions, for the perfect lattice as it is at 0 K, whether or not that survives to this temperature.", "The force constants were fitted to the forces in 186 randomly displaced supercells, with Born charges found by perturbation theory with r²SCAN.", "The strongest bonds set the cubic forces' share, which says little of a loosely held atom.", "The carriers' medians are weighted by the heat that each mode carries, and that of the free path needn't be the product of the other two. These medians follow whichever modes still carry the heat, so more scattering can raise them.", "Branches are counted from the lowest at each wavevector.", "The phonons' mesh has 2,025 wavevectors, and a listed mode's share of the heat is that of all its equivalent wavevectors together. The modes nearest Γ also stand for the longer waves that the mesh misses, so their shares, and those of the lowest frequencies, depend on the mesh. The four-phonon rates are sampled at random, so the lifetime and share of a mode that is scattered mostly that way can be far off.", "Tunnelling between branches is in the conductivity, and is left out of the shares of the heat and of the medians.", "The grains' walls are taken to scatter every phonon. The values by axis within one grain include tunnelling.", "An element's sites are numbered in the order in which the structure lists them.", "Wavevectors q are in the reciprocal axes of the conventional cell.", "The remaining notes are on the crystal's structure and ground state.", "The gap in r²SCAN is typically 20 to 30% too narrow, by our tests."], "structure": {"cell": {"a": 4.002, "c": 29.531}, "sites": [["Zn", "3a", 0, 0, 0], ["Zn", "3a", 0, 0, 0.2224], ["Zn", "3a", 0, 0, 0.4446], ["Se", "3a", 0, 0, 0.0833], ["Se", "3a", 0, 0, 0.3054], ["Se", "3a", 0, 0, 0.5279]], "relaxed_in": "r²SCAN", "starting_structure": "a calculated one from the Alexandria database"}, "values": {"conductivity_W_per_m_K": 16, "isotopically_pure_conductivity_W_per_m_K": 17, "conductivity_in_100_nm_grains_W_per_m_K": 7.3, "conductivity_by_axis_within_one_100_nm_grain_W_per_m_K": {"a": 7.5, "b": 7.5, "c": 6.8}, "frequency_below_which_heat_is_carried_in_100_nm_grains_cm-1": {"50%": 68, "90%": 122}, "percent_of_heat_by_the_lowest_three_branches_in_100_nm_grains": 46, "lattice_thermal_diffusivity_mm2_per_s": 9.3, "isochoric_heat_capacity_MJ_per_m3_K": 1.73, "heat_carriers": {"median_free_path_nm": 120, "median_speed_km_per_s": 2.2, "median_lifetime_ps": 50, "percent_of_heat_capacity_that_carries_half_the_heat": 1.3}, "frequency_below_which_heat_is_carried_cm-1": {"50%": 45, "90%": 101}, "percent_of_heat_by_frequency_cm-1": {"0 to 20": 15, "20 to 40": 29, "40 to 60": 21, "60 to 80": 15, "80 to 100": 10, "100 to 120": 6, "over 120": 5}, "percent_of_heat_by_branch": {"1": 22, "2": 22, "3": 21, "4": 5, "5": 4, "6": 6, "7 to 18": 19}, "modes_that_carry_the_most_heat": [{"branch": 3, "at": "q = (1/15, 0, 0)", "equivalent_wavevectors": 6, "frequency_cm-1": 29, "speed_km_per_s": 4.5, "lifetime_ps": 200, "percent_of_heat": 4.9}, {"branch": 3, "at": "q = (0, 1/15, 1/3)", "equivalent_wavevectors": 6, "frequency_cm-1": 32, "speed_km_per_s": 4.2, "lifetime_ps": 160, "percent_of_heat": 2.8}, {"branch": 3, "at": "q = (1/15, 0, 1/3)", "equivalent_wavevectors": 6, "frequency_cm-1": 34, "speed_km_per_s": 4.5, "lifetime_ps": 130, "percent_of_heat": 2.5}, {"branch": 2, "at": "q = (1/15, 0, 1/3)", "equivalent_wavevectors": 6, "frequency_cm-1": 18, "speed_km_per_s": 2.7, "lifetime_ps": 330, "percent_of_heat": 2.3}, {"branch": 2, "at": "q = (0, 1/15, 1/3)", "equivalent_wavevectors": 6, "frequency_cm-1": 18, "speed_km_per_s": 2.5, "lifetime_ps": 330, "percent_of_heat": 2.1}, {"branch": 2, "at": "q = (1/15, 0, 0)", "equivalent_wavevectors": 6, "frequency_cm-1": 15, "speed_km_per_s": 2.2, "lifetime_ps": 280, "percent_of_heat": 1.7}, {"branch": 1, "at": "q = (1/15, 0, 0)", "equivalent_wavevectors": 6, "frequency_cm-1": 14, "speed_km_per_s": 2.2, "lifetime_ps": 300, "percent_of_heat": 1.7}, {"branch": 3, "at": "q = (0, 0, 1/3)", "equivalent_wavevectors": 2, "frequency_cm-1": 18, "speed_km_per_s": 4.8, "lifetime_ps": 280, "percent_of_heat": 1.4}], "heat_capacity_weighted_anharmonic_linewidth_percent_of_frequency": 0.93, "cubic_forces_at_classical_thermal_displacements_percent_of_harmonic": 22, "four_phonon_percent_of_heat_carrying_phonons_scattering": 16, "tunnelling_percent_of_conductivity": 1}, "measured": ["Measured on ZnSe (F-43m): thermal conductivity 18 W/(m K) (polycrystal, CVD).", "Measured on ZnSe (sphalerite, F-43m): thermal conductivity 19 W/(m K)."], "ground_state": {"method": "r²SCAN", "program": "dft", "energy_above_hull_meV_per_atom": 0, "magnetic_order": "none"}, "notes_on_the_results": {"notes": ["The conductivity is the same in every direction, to within 0.1%.", "The conductivity would be 22% higher without four-phonon scattering, and 3% lower in the relaxation-time approximation.", "Our own correction for the longest sound waves, which phono3py's mesh samples poorly, gives 10% of the conductivity.", "By the fitted force constants, the lowest optical mode at Γ is 51 cm⁻¹, moving the atoms mostly perpendicular to c, with 50% of its kinetic energy on Zn (27% on Zn3 and 23% on Zn1) and 50% on Se (26% on Se1 and 23% on Se2); and the lowest mode of the waves that double the cell, at q = (0, 0, 3/2), is 33 cm⁻¹, moving the atoms mostly perpendicular to c, with 53% of its kinetic energy on Se (31% on Se2 and 22% on Se3) and 47% on Zn (26% on Zn1 and 21% on Zn2). Under 40 cm⁻¹ the fit can be off by tens of cm⁻¹, and can hide a weak instability. A mode can be low because its atoms are heavy, so these shares needn't show which atom is held most loosely.", "A separate calculation of its harmonic spectrum, by frozen waves, found no imaginary mode at its own wavevectors."]}, "run_times": {"this_property": ["Drawing of randomly displaced supercells: 1 s on 4 vCPUs (Intel Xeon).", "r²SCAN single point, 182 runs: from 14 s (18 atoms, 18 k-points) to 31 s (30 atoms, 12 k-points) on 4 vCPUs (AMD EPYC), summing to 63 min.", "r²SCAN single point, 8 runs: from 12 s (18 atoms, 48 k-points) to 21 s (30 atoms, 36 k-points) on 16 vCPUs (AMD EPYC), summing to 2.1 min.", "r²SCAN DFPT permittivity and Born charges with their ground state (6 atoms, 121 k-points, 392-point k-mesh for the density and further k-points of its own for the field's response): 71 s on 4 vCPUs (AMD EPYC).", "phono3py and FourPhonon, phonon Boltzmann transport with three-phonon scattering and randomly sampled four-phonon processes, after a fit of force constants to given forces (6 atoms, 2,025 three-phonon q-points): 5.1 min on 16 vCPUs (AMD EPYC).", "Together these used 6.2 vCPU-hours."]}}